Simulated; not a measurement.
{"formula": "K3AcNp2Te6", "space_group": "C2/m", "property": "magnetic ground state among collinear orders", "method": {"name": "r²SCAN+rVV10", "program": "dft", "known_error": "On compounds of Ce, Yb and the actinides in our tests, it told rightly whether a magnet has a net moment or is an antiferromagnet in 29 of 41, and gave moments to 30 of 43 that have no magnetic order."}, "notes": ["The moments are spins alone, and a site's is that within a sphere whose radius is about 0.4 of its atom's shortest bond.", "A label such as Te1 counts that element's sites, in the structure's order.", "A partly filled 5f shell has several states in r²SCAN, and a calculation can end in one that is up to 0.1 eV per atom above the lowest, with another gap and another ranking of the magnetic orders.", "The moments on neptunium are the spins alone, without the orbital moment, which opposes the spin and is usually as large or larger. The real moments on neptunium, and their order, may be quite different, or they may vanish.", "Spin–orbit coupling, which is left out, splits the 5f bands of neptunium, and may change the band gap markedly.", "With moments on an open 5f shell, the gap in r²SCAN+rVV10 was typically one to two thirds of HSE06's in our tests, both without spin–orbit coupling, which may narrow them."], "caution": "Some of these results are doubtful; see the notes after them.", "values": {"magnetic_order": "ferromagnetic", "kind_of_order_is_decided_in_this_method": false, "net_moment_μB_per_formula_unit": 8.0, "magnetisation_T": 0.2, "site_moments_μB": {"Np": 3.87, "Te1": -0.03, "Te2": -0.03}, "list_of_orders": [{"order": "spins opposed in half of the Np–Np pairs at 4.65 Å, none at 4.69 Å and half at 8.52 Å", "energy_meV_per_magnetic_atom": -18.9}, {"order": "spins opposed in none of the Np–Np pairs at 4.65 Å, all at 4.69 Å and none at 8.52 Å", "energy_meV_per_magnetic_atom": -17.4}, {"order": "spins opposed in none of the Np–Np pairs at 4.65 Å, all at 4.69 Å and all at 8.52 Å", "energy_meV_per_magnetic_atom": -16.8}, {"order": "spins opposed in half of the Np–Np pairs at 4.65 Å, all at 4.69 Å and half at 8.52 Å", "energy_meV_per_magnetic_atom": -15.7}, {"order": "spins opposed in all of the Np–Np pairs at 4.65 Å, all at 4.69 Å and none at 8.52 Å", "energy_meV_per_magnetic_atom": -14.3}, {"order": "parallel spins", "energy_meV_per_magnetic_atom": 0}]}, "structure": {"cell": {"a": 8.074, "b": 14.015, "c": 8.537, "beta": 108.54}, "sites": [["K", "2a", 0, 0, 0], ["K", "4g", 0, 0.3368, 0], ["Ac", "2d", 0, 0.5, 0.5], ["Np", "4h", 0, 0.1673, 0.5], ["Te", "4i", 0.2271, 0, 0.7193], ["Te", "8j", 0.2465, 0.3275, 0.7207]], "relaxed_in": "r²SCAN+rVV10", "starting_structure": "a calculated one from the Alexandria database"}, "ground_state": {"method": "r²SCAN+rVV10", "program": "dft", "energy_above_hull_meV_per_atom": 0}, "notes_on_the_results": {"notes": ["By their coarse meshes of k-points, the list's energies can be several meV off.", "The magnetic order is undecided, since the states that were compared may fill their orbitals differently. The values are for the one that ends lowest.", "This is the lowest state found from ten collinear starts. The list's distances and energies, per Np, are from rougher runs with fewer k-points, on the structure relaxed from parallel spins. With the two compared states relaxed and with the full k-points, the best other state lies 1.6 meV per Np higher. The list leaves out further states, from −12.7 up.", "The rougher runs and the final ones disagree by far more than their k-points explain, so they probably reached different fillings of the orbitals. So the differences from parallel spins in the list aren't couplings of the spins, and the order is in doubt.", "Its bands and formation energy have no values with spin–orbit coupling, since the further runs for that didn't find the crystal's gap again, even without the coupling.", "The sizes of their spin moments in μB with the coupling, and in brackets without it, are: Np 3.73 (3.85), net 7.77 (8.00) per formula unit."]}}